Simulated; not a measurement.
{"formula": "CuGaS2", "space_group": "I-42d", "property": "point defect", "of": {"defect": "Mg on Ga's site"}, "method": {"name": "HSE06 supercell at one k-point, with the atoms held where r²SCAN left them after a search in PBEsol, and corrected for its size", "program": "VASP 6.6.1, with our DFT code for the band gap and the permittivities, and pydefect 0.10.1 for the correction", "known_error": "Only two deep acceptors' levels were checked, which were 0.06 and 0.13 eV deeper than measured."}, "notes": ["Charges from +1 to −1 were calculated, in a supercell of 48 atoms whose images lie 9.9 Å apart. There, at one mean-value k-point, away from Γ, VASP relaxed six defect structures with PBEsol, and then, with r²SCAN, the best at each charge that the defect held. A relaxation stops, often at its first step in the second functional, once it is predicted to gain under 4 meV more in the first or 8 meV in the second, and that gain is counted. One that runs out of steps may have up to 50 meV left. The size correction (after Kumagai and Oba) uses a static permittivity of 9.5 to 10.2 by axis.", "Only the nearest neighbours are listed, so longer bonds may be left out.", "The remaining notes are on the crystal's structure and ground state.", "r²SCAN puts Cu's and Ag's filled d levels too high, so such a compound's gap is typically 0.6 to 1.1 eV too narrow, and can close."], "caution": "Some of these results are doubtful; see the notes after them.", "structure": {"cell": {"a": 5.319, "c": 10.511}, "sites": [["Cu", "4a", 0, 0, 0], ["Ga", "4b", 0, 0, 0.5], ["S", "8d", 0.25, 0.25, 0.125]], "relaxed_in": "r²SCAN", "starting_structure": "a measured one from the Crystallography Open Database"}, "values": {"host_band_gap_eV": 2.15, "stable_charges": [0, -1], "transition_levels": [{"charges": "0/-1", "above_valence_band_eV": null, "below_conduction_band_eV": null}]}, "ground_state": {"method": "r²SCAN", "program": "our DFT code", "energy_above_hull_meV_per_atom": 0, "magnetic_order": "none"}, "notes_on_the_results": {"notes": ["VASP then ran HSE06 on two of the defect's structures and on the perfect cell, with the atoms held. Those are the states that were stable in r²SCAN or might become so, and the hybrid hasn't tested any other charge. The valence-band top is the perfect cell's highest level, moved by r²SCAN's step from its k-point to the true top, and the gap of 2.1 eV is HSE06's by our DFT code.", "A carrier is widely spread in the hybrid. In so small a cell its exchange with itself and the size correction then make its level too deep, so that isn't settled. In our tests such acceptors came out 0.15 to 0.35 eV deeper than measured.", "As the Fermi level rises through the gap, the defect's charge goes from 0 to −1. (0/−1) isn't settled, and came out 0.18 eV above the valence-band top and 1.96 eV below the conduction-band bottom. No positive state was found to be stable in the gap.", "Counting from the valence-band top, the study from r²SCAN's energies, in the same gap, has (0/−1) shallow, about 0.092 eV from the valence-band top by a hydrogen-like model.", "At a charge of −1, it has 4 S at 2.38 Å, where Ga had 4 S at 2.29 Å. At a charge of 0, with one unpaired electron, it has 4 S at 2.39 Å, where Ga had 4 S at 2.29 Å.", "At a charge of 0 a carrier has a wide orbital, which in so small a cell gains up to 0.15 eV too much by exchange with itself, so it may be bound that much less."]}, "run_times": {"this_property": ["Our DFT code, r²SCAN single point (8 atoms, 75 k-points): 6 s on 4 vCPUs (AMD EPYC).", "Our DFT code, HSE06 single point (8 atoms, 5×5×5 k-mesh): 29 s on 16 vCPUs (AMD EPYC).", "Our DFT code, r²SCAN single point with band energies (8 atoms, 147 k-points, bands at 4 k-points): 5 s on 4 vCPUs (AMD EPYC).", "Our DFT code, r²SCAN DFPT Γ-point phonons, permittivity and Born charges with their ground state (8 atoms, 147 k-points, 147-point k-mesh for the density and further k-points of its own for the field's response): 31 s on 16 vCPUs (AMD EPYC).", "pydefect, finite-size charge corrections, 6 runs: 2 to 3 s each on 4 vCPUs, summing to 13 s.", "Its runs, timed or not, include those on the perfect crystal, and the semilocal search for the defect's structures."]}}